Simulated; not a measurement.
{"formula": "Cu2MgSiSe2S2", "space_group": "C2", "property": "electronic permittivity and Born charges", "method": {"name": "HSE06 perturbation theory, with the ions held, on the structure from r²SCAN", "program": "dft", "known_error": "In our tests of HSE06 on 19 crystals without moments, the electronic permittivity was typically 2% from the measured one, and at worst 35% too low."}, "notes": ["Those differ slightly, which adds to the error of any difference between the runs, and can by itself fail a check.", "The indices and the reflectance, at normal incidence, hold well below the gap and above the vibrations, and the polarisability is by Clausius and Mossotti's relation. A single permittivity is a mean over directions, and the single index and the reflectance follow from the mean electronic permittivity. The principal indices are listed lowest first, and the birefringence is their spread.", "Tensors have x along a and y in the plane of a and b, and a Born tensor is that of the atom at its site's listed position, with a row for each direction of the field.", "The structure's stability wasn't tested in HSE06.", "The remaining notes are on the crystal's structure and ground state.", "r²SCAN puts Cu's and Ag's filled d levels too high, so such a compound's gap is typically 0.6 to 1.1 eV too narrow, and can close."], "structure": {"cell": {"a": 11.84, "b": 5.529, "c": 5.541, "beta": 117.09}, "sites": [["Cu", "4c", 0.2504, 0, 0.2787], ["Mg", "2a", 0, 0.5118, 0], ["Si", "2b", 0, 0.9853, 0.5], ["Se", "4c", 0.1303, 0.2221, 0.8578], ["S", "4c", 0.1239, 0.7693, 0.3985]], "relaxed_in": "r²SCAN", "starting_structure": "a calculated one from the Open Quantum Materials Database"}, "values": {"electronic_permittivity": 5.94, "refractive_index": 2.44, "principal_refractive_indices": [2.407, 2.41, 2.494], "birefringence": 0.088, "reflectance_below_the_gap": 0.175, "electronic_polarisability_Å3_per_formula_unit": 24.0, "electronic_permittivity_tensor": [[6.04, 0, 0.21], [0, 5.81, 0], [0.21, 0, 5.98]], "born_charges_e": [{"site": "Cu", "mean": 0.77, "tensor": [[0.72, -0.15, -0.01], [-0.06, 0.77, -0.07], [-0.01, -0.03, 0.81]]}, {"site": "Mg", "mean": 2.17, "tensor": [[1.91, 0, -0.24], [0, 2.38, 0], [-0.28, 0, 2.22]]}, {"site": "Si", "mean": 2.79, "tensor": [[3.08, 0, 0.23], [0, 2.56, 0], [0.28, 0, 2.73]]}, {"site": "Se", "mean": -1.52, "tensor": [[-1.31, 0, -0.18], [0.11, -1.5, -0.41], [-0.04, -0.5, -1.75]]}, {"site": "S", "mean": -1.73, "tensor": [[-1.9, 0.55, 0.19], [0.44, -1.74, -0.42], [0.05, -0.3, -1.54]]}]}, "ground_state": {"method": "r²SCAN", "program": "dft", "energy_above_hull_meV_per_atom": 22, "magnetic_order": "none"}, "notes_on_the_results": {"notes": ["The field's first k-mesh was too coarse, so HSE06's response is from a finer one."]}, "run_times": {"this_property": ["HSE06 single point (8 atoms, 30 k-points): 21 s on 16 vCPUs (AMD EPYC).", "HSE06 DFPT permittivity and Born charges with their ground state (8 atoms, 30 k-points): 11 min on 16 vCPUs (AMD EPYC).", "HSE06 DFPT permittivity and Born charges with their ground state (8 atoms, 5×5×5 k-mesh, 6×6×6 k-mesh for the field's response in a reduced basis, 800-point k-mesh for the sum of the electric susceptibility, 3×3×3 k-mesh for the exact exchange in that response): 24 min on 32 vCPUs (AMD EPYC).", "r²SCAN DFPT permittivity and Born charges with their ground state (8 atoms, 30 k-points): 2.1 min on 4 vCPUs (AMD EPYC).", "r²SCAN DFPT permittivity and Born charges with their ground state (8 atoms, 96 k-points, further k-points of its own for the field's response): 36 s on 16 vCPUs (AMD EPYC).", "Together these used 16 vCPU-hours."]}}